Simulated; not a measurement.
{"material": "amorphous SiO₂/largely crystalline HfO₂ with an oxide layer of 75% Dy and 25% B", "family": "dipole layers between amorphous silica and largely crystalline hafnia", "design": {"dopant": "Dy", "codopant": "B", "share": 25}, "added_cations_1e14_per_cm2": {"B": 1.81, "Dy": 5.44}, "method": "Learned potentials made this structure. NEP89 quenched the two films, and PET-MAD relaxed them, and then, with every mass set to 25 u, melted the middle of the stack at 5000 K, held it at 3200 K for 4.5 ps, cooled it to 1400 K in 9 ps and then to 100 K, and relaxed it. r²SCAN in our DFT code at 500 eV (PAW, Γ point, dipole correction) then relaxed it for up to 12 steps, towards 0.12 eV/Å. Atoms tagged 0 stayed where the potentials put them, and those tagged 2 moved as one body. The undoped stacks' and crystalline oxides' values were calculated beforehand in our DFT code, with the same PAW files. A threshold shift is the vacuum step of a blank, which is the same stack with a layer of HfO₂, less this stack's. The learned potential is poor for open 4f shells, so it melted Y in place of Dy, and only the DFT relaxation tells the two apart. There Dy is trivalent, with its 4f electrons held in the core, so their levels are left out of the gap.", "check_against_measurements": "This method missed its check: for six elements, differences between mean shifts were 0.32 V off, where 0.25 was allowed and predicting no change gives 0.44. That supports a large change's direction, and not its size. The other quantities are unchecked. No measured shift was compared for B. Measured with Dy alone, in other stacks: about −0.25 V from a 1 nm cap, of which an unknown share reached the interface (Van Elshocht et al., Journal of Vacuum Science and Technology B 27, 209, 2009).", "limits": "There is no silicon channel, gate metal or fixed charge, and the layer was put at the interface by hand. The potentials have no explicit long-range electrostatics. PET-MAD's energies favour large dipoles more than r²SCAN's do, so it probably exaggerates differences between layers. The slab's free faces can set its gap. The melt's height is fixed by an assumed volume for each oxide, which the added thickness mostly repeats.", "note": "This is one small glass. Its step scatters from glass to glass by 0.6 to 1.2 V, depending on the layer, so only the mean of many is a prediction. A state's shares are as our DFT code divides it among the atoms, and another division would give other shares.", "caution": "Some of these results are doubtful; see the notes after them.", "zero_of_the_shifts": "The blank only adds HfO₂ to HfO₂, which should shift nothing, yet its vacuum step lies 0.26 ± 0.05 V from that of the stack with no layer, for an unknown cause. So the zero of these shifts is unsure by about that much, and those from the blank were mostly more negative than the measured ones. This layer's mean shift is negative from the blank and positive from the stack with no layer, so the calculation doesn't show which way it moves a threshold.", "threshold_shift_of_all_cells_V": {"mean": -0.259, "standard_error": 0.069, "cells": 128, "mean_from_the_stack_with_no_layer": 0.006}, "r2SCAN": {"vacuum_step_hafnia_less_silica_eV": -2.027, "slab_gap_eV": 3.764, "highest_filled_state_shares": {"Si": 0.04, "O": 0.95, "Hf": 0.0, "Dy": 0.01, "B": 0.0}, "lowest_empty_state_shares": {"Si": 0.0, "O": 0.48, "Hf": 0.46, "Dy": 0.05, "B": 0.0}, "threshold_shift_V": -0.278, "largest_force_left_eV_per_angstrom": 0.098, "dopants": {"B": {"effective_coordination_number": 2.97, "oxygen_bond_angstrom": 1.365, "share_of_its_oxygens_on_Si": 0.5, "share_of_its_oxygens_on_Hf": 0.5}, "Dy": {"effective_coordination_number": 5.37, "oxygen_bond_angstrom": 2.263, "share_of_its_oxygens_on_Si": 0.44, "share_of_its_oxygens_on_Hf": 0.6}}, "Si_O_Si_bridges": 41, "oxygens_on_one_Si": 14, "O_O_bonds": 0}, "structure_from_the_learned_potentials": {"cell_angstrom": [10.5, 10.5, 29.0], "elements": "Si O Si Si Si O O Si O O Si O O O O O Si O Si O O O O Si O Si Si O O O O Si O O O Si Si Si O O O Si Si Si Si O Si O O O O O O Si O O Si O O O O O O O O O Si O O Si O O Hf Hf O O O O Hf O Hf O O O O O O O Hf O O O O Hf Hf O O O Hf Hf O O Hf Hf O O O Hf O O O O O O O Hf Hf O Hf O O O O O O O O Hf O Hf O Hf Hf O O Hf O Hf O Hf O Hf Hf O Dy O O B Dy Dy O O Dy Dy Dy O B O O O O O O O", "tags": "00010100000110000111010101100011010000111011011010101100001101001110101121222121112211121121222212212221221122112221221111221112121121122122111111111111111111111111", "positions_angstrom": [[4.517, 4.554, 6.129], [3.075, 4.313, 6.823], [4.161, 9.939, 6.146], [8.961, 3.244, 14.168], [8.043, 7.101, 6.212], [4.318, 0.586, 10.136], [4.951, 3.144, 5.473], [3.866, 0.668, 8.627], [1.1, 3.578, 8.489], [8.564, 9.489, 8.578], [5.426, 1.963, 6.49], [9.176, 0.786, 10.688], [9.935, 3.283, 10.455], [9.339, 2.092, 8.218], [1.422, 2.11, 6.382], [8.844, 5.83, 5.616], [1.598, 0.598, 6.963], [7.589, 2.501, 14.579], [2.225, 1.131, 12.807], [7.137, 9.6, 10.781], [9.036, 8.365, 6.274], [4.509, 4.541, 11.387], [6.899, 2.22, 7.055], [7.932, 6.259, 13.834], [2.257, 0.732, 8.441], [4.651, 6.094, 10.904], [8.605, 9.798, 10.231], [7.51, 6.721, 7.71], [4.508, 1.939, 7.844], [8.569, 0.456, 6.321], [10.257, 8.512, 13.786], [9.908, 7.874, 12.315], [5.689, 4.797, 7.236], [2.206, 4.814, 12.679], [2.621, 10.382, 5.927], [6.006, 6.187, 8.008], [9.541, 4.578, 6.331], [8.461, 1.982, 6.836], [3.144, 6.72, 11.142], [5.467, 6.092, 9.528], [9.668, 8.802, 11.025], [9.264, 9.726, 7.11], [3.6, 3.964, 12.613], [4.964, 3.935, 15.366], [1.624, 3.633, 6.936], [3.083, 10.266, 12.61], [6.38, 1.48, 14.576], [5.227, 0.574, 5.675], [5.531, 7.155, 11.79], [0.638, 4.596, 6.072], [1.029, 1.413, 11.746], [5.017, 7.252, 7.288], [8.869, 10.211, 15.721], [2.1, 6.43, 12.39], [9.304, 4.631, 7.965], [4.519, 5.859, 5.138], [5.155, 7.275, 5.661], [0.322, 10.137, 7.155], [8.759, 3.018, 18.011], [0.624, 6.856, 11.94], [6.736, 7.377, 5.277], [0.842, 9.354, 16.429], [4.384, 8.617, 5.24], [4.37, 9.854, 7.786], [6.004, 0.75, 13.269], [8.526, 7.014, 12.554], [10.026, 1.945, 11.413], [8.979, 3.137, 5.814], [3.671, 4.229, 16.291], [10.008, 3.449, 8.85], [3.26, 2.405, 12.665], [9.483, 2.463, 12.862], [3.686, 2.932, 22.342], [1.73, 6.37, 19.714], [8.93, 1.521, 21.856], [3.689, 1.56, 23.816], [1.939, 4.05, 22.039], [5.08, 10.423, 18.615], [0.188, 2.936, 22.337], [7.361, 2.825, 20.156], [3.673, 3.963, 18.466], [1.692, 0.906, 14.356], [5.435, 1.522, 21.855], [3.684, 6.82, 23.787], [5.446, 2.777, 18.054], [0.204, 8.012, 20.167], [7.15, 9.012, 16.847], [1.942, 9.307, 22.028], [5.272, 6.496, 19.85], [10.394, 5.494, 19.475], [7.187, 4.381, 23.86], [0.289, 6.322, 15.944], [3.684, 4.378, 23.862], [0.19, 8.19, 22.308], [5.435, 5.528, 23.425], [8.935, 4.047, 22.045], [9.412, 8.031, 17.917], [3.693, 9.616, 23.846], [8.94, 0.266, 23.433], [0.469, 9.243, 18.5], [5.435, 4.048, 22.05], [0.189, 4.38, 23.854], [7.19, 8.187, 22.312], [4.541, 1.223, 17.157], [0.186, 6.82, 23.779], [5.432, 6.775, 21.833], [3.412, 2.762, 20.122], [8.819, 6.717, 19.581], [5.444, 9.305, 22.03], [1.939, 6.78, 21.829], [2.311, 10.051, 19.142], [2.482, 7.108, 13.836], [7.184, 1.562, 23.817], [0.191, 9.618, 23.846], [0.189, 1.561, 23.807], [9.027, 1.819, 19.638], [3.691, 8.188, 22.309], [7.184, 6.82, 23.788], [7.03, 4.046, 18.556], [8.37, 0.031, 19.168], [8.191, 5.679, 17.787], [6.589, 0.542, 15.94], [8.931, 6.776, 21.83], [7.194, 9.617, 23.851], [7.137, 5.506, 20.023], [3.733, 7.944, 20.104], [2.807, 2.038, 17.771], [1.938, 5.528, 23.418], [0.314, 2.598, 20.198], [7.184, 2.934, 22.343], [0.227, 0.825, 18.316], [6.811, 9.453, 18.807], [8.937, 5.528, 23.42], [10.017, 3.123, 15.417], [8.198, 7.032, 15.241], [5.442, 0.266, 23.434], [1.943, 1.524, 21.854], [9.868, 8.08, 15.741], [8.939, 9.305, 22.028], [1.942, 0.266, 23.432], [3.63, 10.091, 16.451], [1.946, 1.48, 19.655], [3.67, 8.754, 18.088], [7.232, 8.08, 20.179], [3.081, 9.171, 14.504], [1.883, 4.926, 17.981], [6.294, 4.616, 15.897], [7.593, 10.09, 16.13], [2.441, 6.059, 15.956], [10.119, 4.656, 17.314], [3.956, 7.5, 16.318], [5.31, 5.268, 18.209], [5.264, 10.004, 11.655], [6.24, 6.75, 16.442], [0.265, 1.006, 15.98], [3.522, 5.392, 19.961], [5.588, 7.407, 13.136], [5.526, 7.823, 18.311], [5.06, 2.262, 15.291], [6.288, 6.475, 13.903], [5.062, 8.525, 13.649], [1.905, 7.64, 18.135], [8.539, 4.775, 13.863], [4.502, 4.39, 13.896]]}, "structure_after_r2SCAN": {"cell_angstrom": [10.5, 10.5, 29.0], "elements": "Si O Si Si Si O O Si O O Si O O O O O Si O Si O O O O Si O Si Si O O O O Si O O O Si Si Si O O O Si Si Si Si O Si O O O O O O Si O O Si O O O O O O O O O Si O O Si O O Hf Hf O O O O Hf O Hf O O O O O O O Hf O O O O Hf Hf O O O Hf Hf O O Hf Hf O O O Hf O O O O O O O Hf Hf O Hf O O O O O O O O Hf O Hf O Hf Hf O O Hf O Hf O Hf O Hf Hf O Dy O O B Dy Dy O O Dy Dy Dy O B O O O O O O O", "tags": "00010100000110000111010101100011010000111011011010101100001101001110101121222121112211121121222212212221221122112221221111221112121121122122111111111111111111111111", "positions_angstrom": [[4.517, 4.554, 6.129], [3.075, 4.313, 6.823], [4.161, 9.939, 6.146], [8.946, 3.18, 14.036], [8.043, 7.101, 6.212], [4.322, 0.59, 10.13], [4.951, 3.144, 5.473], [3.866, 0.668, 8.627], [1.1, 3.578, 8.489], [8.564, 9.489, 8.578], [5.426, 1.963, 6.49], [9.075, 0.74, 10.652], [9.916, 3.247, 10.449], [9.339, 2.092, 8.218], [1.422, 2.11, 6.382], [8.844, 5.83, 5.616], [1.598, 0.598, 6.963], [7.639, 2.383, 14.558], [2.182, 1.024, 12.639], [7.119, 9.448, 10.759], [9.036, 8.365, 6.274], [4.403, 4.466, 11.202], [6.899, 2.22, 7.055], [7.838, 6.138, 13.618], [2.257, 0.732, 8.441], [4.518, 6.039, 10.788], [8.569, 9.737, 10.206], [7.51, 6.721, 7.71], [4.508, 1.939, 7.844], [8.569, 0.456, 6.321], [10.207, 8.366, 13.624], [9.831, 7.742, 12.164], [5.689, 4.797, 7.236], [2.134, 4.697, 12.563], [2.621, 10.382, 5.927], [6.006, 6.187, 8.008], [9.541, 4.578, 6.331], [8.461, 1.982, 6.836], [2.974, 6.584, 10.932], [5.476, 6.094, 9.519], [9.677, 8.756, 10.938], [9.264, 9.726, 7.11], [3.529, 3.858, 12.434], [4.943, 3.839, 15.142], [1.624, 3.633, 6.936], [3.041, 10.158, 12.467], [6.393, 1.415, 14.38], [5.227, 0.574, 5.675], [5.253, 7.161, 11.737], [0.638, 4.596, 6.072], [0.991, 1.287, 11.575], [5.017, 7.252, 7.288], [8.809, 10.11, 15.436], [1.99, 6.3, 12.221], [9.304, 4.631, 7.965], [4.519, 5.859, 5.138], [5.155, 7.275, 5.661], [0.322, 10.137, 7.155], [8.762, 2.906, 17.766], [0.492, 6.663, 11.796], [6.736, 7.377, 5.277], [0.785, 9.254, 16.174], [4.384, 8.617, 5.24], [4.37, 9.854, 7.786], [6.073, 0.791, 13.006], [8.414, 6.933, 12.357], [9.992, 1.862, 11.327], [8.979, 3.137, 5.814], [3.657, 4.142, 16.067], [10.008, 3.449, 8.85], [3.203, 2.302, 12.517], [9.494, 2.308, 12.81], [3.698, 2.847, 22.089], [1.767, 6.297, 19.474], [8.941, 1.436, 21.603], [3.7, 1.475, 23.563], [1.951, 3.965, 21.786], [5.127, 10.304, 18.34], [0.199, 2.85, 22.084], [7.372, 2.739, 19.911], [3.682, 3.868, 18.238], [1.627, 0.794, 14.18], [5.447, 1.436, 21.603], [3.696, 6.734, 23.534], [5.454, 2.672, 17.808], [0.231, 7.942, 19.921], [7.138, 8.847, 16.542], [1.953, 9.221, 21.775], [5.29, 6.385, 19.612], [10.42, 5.425, 19.27], [7.199, 4.295, 23.607], [0.27, 6.238, 15.788], [3.695, 4.292, 23.609], [0.202, 8.105, 22.055], [5.447, 5.443, 23.172], [8.947, 3.962, 21.792], [9.364, 7.981, 17.72], [3.704, 9.531, 23.593], [8.951, 0.18, 23.18], [0.492, 9.151, 18.246], [5.446, 3.963, 21.797], [0.201, 4.295, 23.602], [7.201, 8.101, 22.059], [4.54, 1.119, 16.927], [0.198, 6.735, 23.527], [5.444, 6.69, 21.581], [3.428, 2.667, 19.891], [8.827, 6.618, 19.35], [5.456, 9.219, 21.778], [1.951, 6.694, 21.576], [2.32, 9.966, 18.906], [2.424, 7.022, 13.63], [7.196, 1.477, 23.564], [0.203, 9.532, 23.593], [0.2, 1.476, 23.554], [9.03, 1.728, 19.388], [3.703, 8.102, 22.056], [7.196, 6.735, 23.535], [7.042, 3.94, 18.308], [8.343, -0.032, 18.888], [8.224, 5.573, 17.571], [6.512, 0.376, 15.676], [8.943, 6.691, 21.577], [7.205, 9.532, 23.598], [7.144, 5.405, 19.789], [3.712, 7.828, 19.851], [2.82, 1.965, 17.555], [1.95, 5.443, 23.165], [0.324, 2.51, 19.938], [7.196, 2.848, 22.09], [0.221, 0.721, 18.069], [6.85, 9.322, 18.512], [8.948, 5.442, 23.168], [10.039, 3.132, 15.248], [8.171, 6.851, 15.035], [5.454, 0.18, 23.182], [1.954, 1.438, 21.601], [9.793, 7.946, 15.56], [8.951, 9.22, 21.776], [1.954, 0.181, 23.179], [3.562, 10.01, 16.257], [1.959, 1.39, 19.414], [3.686, 8.656, 17.856], [7.257, 7.997, 19.929], [2.942, 9.092, 14.356], [1.902, 4.854, 17.768], [6.279, 4.511, 15.665], [7.538, 9.946, 15.837], [2.421, 5.967, 15.737], [10.154, 4.553, 17.13], [3.94, 7.397, 16.122], [5.326, 5.166, 17.969], [5.241, 9.914, 11.58], [6.19, 6.644, 16.214], [0.141, 0.915, 15.738], [3.545, 5.292, 19.736], [5.464, 7.382, 13.068], [5.539, 7.711, 18.087], [5.053, 2.171, 15.073], [6.202, 6.4, 13.738], [5.041, 8.515, 13.644], [1.904, 7.555, 17.872], [8.433, 4.647, 13.592], [4.485, 4.288, 13.675]]}, "notes_on_the_results": {"known_limit": "Where our DFT code holds a lanthanide's 4f shell in the core, it uses pslibrary's PAW files with an added f projector. That projector was set by agreement with VASP, so a repeat in VASP isn't wholly independent. "}, "run_times": ["melt and quench of 2 cells with the learned potential PET-MAD, 64 runs (164 atoms): 3,274 to 5,510 s each on 4 vCPUs (AMD EPYC).", "r²SCAN relaxation in our DFT code, 128 runs (164 atoms): 138 to 979 s each on 16 vCPUs (AMD EPYC, Intel Xeon).", "HSE06 single point in our DFT code, 4 runs (164 atoms): 504 to 807 s each on 16 vCPUs (AMD EPYC)."]}